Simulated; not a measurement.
{"material": "amorphous Si₃N₄", "defect": "F in place of N", "method": "These results are calculated by density functional theory, in the hybrid HSE06 unless a key names another functional. The film is modelled by 6 periodic cells, with no surface, which were chosen from 32 for a low energy, a wide gap and few dangling bonds. First learned NEP potentials quenched them from the melt at about 20 K/ps and a chosen density, with springs against gas molecules, and the learned PET-MAD-S 1.6 annealed those. r²SCAN then aged each by keeping whichever of over 100 local disturbances lowered it, and r²SCAN+rVV10 relaxed it to zero stress. Plain r²SCAN then relaxed its atoms once more. Each site is a random N atom of a cell. The film only relaxes about the defect, and isn't melted or annealed with it, so an impurity that was there during growth may be bonded otherwise. Our plane-wave PAW DFT code relaxed each charge at fixed volume and spin, first in r²SCAN (500 eV) from distorted starts and from the neighbouring charges' structures, and then in HSE06 (450 eV) from the best of those, at Γ. Spin–orbit coupling and zero-point motion are left out. Charged cells have Kumagai and Oba's correction, and vertical levels that of Gake et al., both in our own code, with the film's dielectric constants from perturbation theory in r²SCAN, at Γ in one to three of its cells.", "known_error": "In our tests, mostly on vacancies, H and main-group guests in oxides and nitrides, a site's thermodynamic level in HSE06 moved by 0.05 eV in VASP at the same structures (root mean square), by 0.2 in a cell four times as large, and by 0.2 with 60% more starts, which moved a mean of six sites by 0.1. Most hardly moved, and a few by 1 eV or more. Those starts moved HSE06's vertical levels by 0.4 eV, and formation energies in both HSE06 and r²SCAN by 0.2, apart from two sites in Si₃N₄. Where we compared them, HSE06's gaps of such cells lay from about 1.5 eV under measured ones (SiO₂ and AlN) to about 1 over (Nb₂O₅), so whether a level near an edge is in a real film's gap isn't settled.", "check_against_measurements": "We found no measured level of an identified defect in an amorphous nitride. In HSE06, eleven vertical levels in amorphous oxides were 0.9 eV from measured absorption, photoemission and detrapping energies (root mean square), which misses our bar of 0.6, though an absorption also has the attraction that these leave out. The error in a change was 1.2 eV, against 2.1 for predicting none. HSE06's thermodynamic levels in two silicate glasses failed against redox potentials in melts: under 80% of pairs were in order, and changes were worse than predicting none. A melt compensates each charge and these cells don't, and the errors follow the defect's charge, by about 1 eV for each unit.", "warnings": ["Some of these results are doubtful; see the notes after them."], "definitions": "A level is the Fermi level at which two relaxed charges are equal in energy, whatever barrier lies between them. A vertical level keeps the atoms of its first charge, and has no attraction between electron and hole. Each method's edges are its own highest filled and lowest empty levels of the same cell with nothing added. They can be tail states, and they and the film's own traps can lie on the miscoordinated atoms that a fast quench leaves. U is the level at which a charge gains an electron less that at which it loses one. It is given only at sites where every carrier is on or beside the defect, so its mean needn't be the difference of the mean levels. A carrier counts as spread if under about half of it lies in a sphere of 15 atoms' volume. So small a cell can't hold a shallow, hydrogen-like state. A state with no unpaired electron is spin-restricted. Each method has its own state of each charge, which is the lowest that it found, except that one with a spread carrier has to be 0.7 eV lower to count, and one with a carrier trapped elsewhere 0.5 eV. Charges that weren't tried can be lower, as the film itself can trap further carriers. A bond is any contact within 0.45 Å of the covalent radii's sum that no third atom bridges at over 80°. Formation energies have the Fermi level at the method's own valence edge, and exchange atoms with F₂ molecules and N₂ molecules. They leave out what the glass itself gained, where undoing the defect shows a gain.", "charges_tried": ["+2", "+1", "0", "−1"], "sites": 6, "levels": [{"charges": "+2/+1", "above_valence_edge_in_hse06_ev": {"mean": 1.6, "standard_deviation": 0.71, "sites": 6}, "below_conduction_edge_in_hse06_ev": {"mean": 2.61, "standard_deviation": 0.77, "sites": 6}, "above_valence_edge_by_site_in_hse06_ev": [2.17, 1.43, 0.32, 1.8, 1.58, 2.29], "above_valence_edge_where_all_carriers_are_on_or_beside_the_defect_in_hse06_ev": {"mean": 2.23, "standard_deviation": 0.09, "sites": 2}, "above_valence_edge_in_r2scan_ev": {"mean": 0.95, "standard_deviation": 0.7, "sites": 6}, "notes_on_hse06": ["At 4 of the 6 sites a carrier lies mainly on the film's atoms beyond the defect's first neighbours at charge +1, in a trap that the film has anyway or that the defect made.", "At 2 of the 6 sites the spin changes on the atoms beside the F, and hardly on the F itself."]}, {"charges": "+1/0", "above_valence_edge_in_hse06_ev": {"mean": 0.61, "standard_deviation": 0.42, "sites": 6}, "below_conduction_edge_in_hse06_ev": {"mean": 3.6, "standard_deviation": 0.33, "sites": 6}, "above_valence_edge_by_site_in_hse06_ev": [0.4, 1.41, 0.65, 0.56, 0.27, 0.35], "above_valence_edge_where_all_carriers_are_on_or_beside_the_defect_in_hse06_ev": {"mean": 0.38, "standard_deviation": 0.04, "sites": 2}, "above_valence_edge_in_r2scan_ev": {"mean": -0.02, "standard_deviation": 0.28, "sites": 6}, "notes_on_hse06": ["At 4 of the 6 sites a carrier lies mainly on the film's atoms beyond the defect's first neighbours at charge +1, in a trap that the film has anyway or that the defect made.", "At 2 of the 6 sites the spin changes on the atoms beside the F, and hardly on the F itself."]}, {"charges": "0/−1", "above_valence_edge_in_hse06_ev": {"mean": 2.9, "standard_deviation": 0.59, "sites": 6}, "below_conduction_edge_in_hse06_ev": {"mean": 1.31, "standard_deviation": 0.69, "sites": 6}, "above_valence_edge_by_site_in_hse06_ev": [1.79, 3.31, 3.04, 2.82, 3.46, 2.98], "above_valence_edge_in_r2scan_ev": {"mean": 2.2, "standard_deviation": 0.6, "sites": 6}, "notes_on_hse06": ["At all 6 sites a carrier lies mainly on the film's atoms beyond the defect's first neighbours at charge −1, in a trap that the film has anyway or that the defect made."]}, {"charges": "+2/0", "above_valence_edge_in_hse06_ev": {"mean": 1.1, "standard_deviation": 0.35, "sites": 6}, "below_conduction_edge_in_hse06_ev": {"mean": 3.11, "standard_deviation": 0.36, "sites": 6}, "above_valence_edge_by_site_in_hse06_ev": [1.29, 1.42, 0.49, 1.18, 0.93, 1.32], "above_valence_edge_in_r2scan_ev": {"mean": 0.47, "standard_deviation": 0.35, "sites": 6}}], "vertical_levels": [{"from_charge": "+1", "to_charge": "+2", "above_valence_edge_in_hse06_ev": {"mean": 0.08, "sites": 1}, "below_conduction_edge_in_hse06_ev": {"mean": 4.36, "sites": 1}, "above_valence_edge_by_site_in_hse06_ev": [0.08, null, null, null, null, null], "notes_on_hse06": ["At 5 of the 6 sites there is no value, as a carrier lay away from the defect, the orbital nearest the gap wasn't the defect's, the changed state wasn't found on it, or a calculation failed. The mean leaves such sites out."]}, {"from_charge": "+1", "to_charge": "0", "above_valence_edge_in_hse06_ev": {"mean": 2.32, "standard_deviation": 1.5, "sites": 2}, "below_conduction_edge_in_hse06_ev": {"mean": 1.86, "standard_deviation": 1.12, "sites": 2}, "above_valence_edge_by_site_in_hse06_ev": [3.37, null, null, null, null, 1.26], "notes_on_hse06": ["At 4 of the 6 sites there is no value, as a carrier lay away from the defect, the orbital nearest the gap wasn't the defect's, the changed state wasn't found on it, or a calculation failed. The mean leaves such sites out."]}, {"from_charge": "0", "to_charge": "+1", "above_valence_edge_in_hse06_ev": {"mean": -0.42, "sites": 1}, "below_conduction_edge_in_hse06_ev": {"mean": 4.33, "sites": 1}, "above_valence_edge_by_site_in_hse06_ev": [null, null, null, null, null, -0.42], "notes_on_hse06": ["At 5 of the 6 sites there is no value, as a carrier lay away from the defect, the orbital nearest the gap wasn't the defect's, the changed state wasn't found on it, or a calculation failed. The mean leaves such sites out.", "At 1 of the 6 sites it lies within the valence band."]}], "u_by_charge_in_hse06_ev": {"+1": {"mean": -1.86, "standard_deviation": 0.12, "sites": 2}}, "states_in_hse06": [{"charge": "+2", "sites_where_it_is_the_lowest_of_the_charges_tried_somewhere_in_the_gap": 6, "sites_by_unpaired_electrons": {"0": 6}, "bonds_of_the_added_F": {"Si": {"mean_number": 2.0, "mean_length_angstrom": 1.8}}, "formation_energy_in_hse06_ev": {"mean": -2.81, "standard_deviation": 0.63, "sites": 6}, "formation_energy_in_r2scan_ev": {"mean": -1.54, "standard_deviation": 0.67, "sites": 6}}, {"charge": "+1", "sites_by_where_its_carriers_lie": {"some trapped elsewhere in the film": 4, "on or beside the defect": 2}, "sites_where_it_is_the_lowest_of_the_charges_tried_somewhere_in_the_gap": 1, "sites_by_unpaired_electrons": {"1": 6}, "sites_by_element_with_most_spin": {"Si": 3, "N": 3}, "the_guests_spin_and_bonds_are_of": "the 2 of these sites with no carrier elsewhere", "spin_on_the_added_F_where_the_state_has_unpaired_electrons": {"mean": 0.06, "standard_deviation": 0.07, "sites": 2}, "bonds_of_the_added_F": {"Si": {"mean_number": 1.5, "mean_length_angstrom": 1.72}}, "formation_energy_in_hse06_ev": {"mean": -1.21, "standard_deviation": 0.73, "sites": 6}, "formation_energy_in_r2scan_ev": {"mean": -0.59, "standard_deviation": 0.79, "sites": 6}}, {"charge": "0", "sites_by_where_its_carriers_lie": {"on or beside the defect": 6}, "sites_where_it_is_the_lowest_of_the_charges_tried_somewhere_in_the_gap": 6, "sites_by_unpaired_electrons": {"0": 6}, "bonds_of_the_added_F": {"Si": {"mean_number": 1.0, "mean_length_angstrom": 1.61}}, "formation_energy_in_hse06_ev": {"mean": -0.61, "standard_deviation": 0.76, "sites": 6}, "formation_energy_in_r2scan_ev": {"mean": -0.61, "standard_deviation": 0.78, "sites": 6}}, {"charge": "−1", "sites_by_where_its_carriers_lie": {"some trapped elsewhere in the film": 6}, "sites_where_it_is_the_lowest_of_the_charges_tried_somewhere_in_the_gap": 6, "sites_by_unpaired_electrons": {"1": 6}, "sites_by_element_with_most_spin": {"Si": 6}, "spin_on_the_added_F_where_the_state_has_unpaired_electrons": {"mean": 0.0, "standard_deviation": 0.0, "sites": 6}, "bonds_of_the_added_F": {"Si": {"mean_number": 1.0, "mean_length_angstrom": 1.61}}, "formation_energy_in_hse06_ev": {"mean": 2.29, "standard_deviation": 0.98, "sites": 6}, "formation_energy_in_r2scan_ev": {"mean": 1.6, "standard_deviation": 1.02, "sites": 6}}], "film": {"cells": 6, "atoms_in_a_cell": {"N": 64, "Si": 48}, "atoms_of_all_its_cells_by_number_of_bonds_in_r2scan": {"N": {"2": 9, "3": 355, "4": 20}, "Si": {"4": 277, "5": 11}}, "density_in_r2scan_rvv10_g_per_cm3": 3.07, "static_dielectric_constant_in_r2scan": 8.51, "electronic_dielectric_constant_in_r2scan": 4.21, "gap_in_hse06_ev": 4.21, "gap_in_r2scan_ev": 3.29, "cells_found_to_trap_one_hole_stably_with_nothing_added_in_hse06": "6 of 6", "level_of_that_hole_above_valence_edge_in_hse06_ev": {"mean": 0.37, "standard_deviation": 0.08, "sites": 6}, "cells_found_to_trap_one_electron_stably_with_nothing_added_in_hse06": "6 of 6", "level_of_that_electron_above_valence_edge_in_hse06_ev": {"mean": 3.05, "standard_deviation": 0.23, "sites": 6}}, "notes_on_the_results": {"warnings": ["In Si₃N₄, in both HSE06 and r²SCAN, a longer search lowered a few sites of defects in place of N by 2 eV or more, as the network rebonded about them, so these formation energies are the least settled."]}, "run_times": ["a batch of r²SCAN relaxations in our DFT code, 122 runs (112 atoms): 10 to 1,112 s each on 16 vCPUs (AMD EPYC).", "a batch of HSE06 relaxations in our DFT code, 40 runs (2 to 112 atoms): 12 to 422 s each on 16 vCPUs (AMD EPYC).", "a batch of HSE06 single points in our DFT code, 3 runs (112 atoms): 52 to 84 s each on 16 vCPUs (AMD EPYC)."]}